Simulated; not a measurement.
{"formula": "Sr2MgAu4Ga3", "space_group": "P-4m2", "property": "relaxed structure and formation energy", "method": {"name": "r²SCAN", "program": "our DFT code", "known_error": "On alloys and other crystals with few anions or none in our tests, it missed measured formation enthalpies by 0.05 eV per atom and volumes by 1.5% on average. Its competing phases and elements may have used any of our builds. Put on one zero, their energies agreed within 0.13 meV per atom in nine of ten, but about one magnetic run in fifty ended in another state."}, "notes": ["A learned potential took the relaxation's first steps, and DFT finished it. No distortion of lower symmetry was looked for, except any that an order of spins or orbitals brings, so the crystal may be unstable against one.", "The values with spin–orbit coupling rest on a further run, with no atom moved. All the others leave it out. In our tests on six compounds, our DFT code and VASP differed by 0.01 eV per atom on average in the coupling's effect on the formation energy.", "The hull is built from a list of measured and predicted phases of these elements, in the same method. Most of those were relaxed by a learned potential and then loosely by DFT, which in a few left the potential's cell as it was.", "In our tests the cohesive energies of 22 transition metals missed by 0.4 eV per atom on average, and a compound carries its elements' errors in proportion.", "The states at the Fermi level are averaged over about 0.1 eV.", "A label such as Au1 counts that element's sites, in the structure's order.", "The formation energy is relative to fcc Sr (ferromagnetic in r²SCAN, unlike the real metal; the moments lower that metal by about 8 meV per Sr atom), hcp Mg, fcc Au and α-Ga.", "Our list of phases has no other structure of this formula, so none was compared."], "values": {"formation_energy_eV_per_atom": -0.651, "energy_above_hull_meV_per_atom": 14, "cohesive_energy_eV_per_atom": 3.4, "band_gap_eV": 0.0, "states_at_fermi_level_per_eV_per_atom": 0.53, "unenhanced_sommerfeld_coefficient_mJ_per_K2_per_mol_of_atoms": 1.24, "density_g_per_cm3": 9.08, "volume_Å3_per_atom": 21.87, "magnetic_order": "none", "formation_energy_with_spin_orbit_eV_per_atom": -0.668, "band_gap_with_spin_orbit_eV": 0.0, "states_at_fermi_level_with_spin_orbit_per_eV_per_atom": 0.49, "dimensions_of_bonding": 3, "is_polar": false, "nearest_neighbours_Å": {"Au–Ga": 2.57, "Mg–Au": 2.69, "Sr–Ga": 3.43}, "neighbours": {"Sr": "6 Ga (4 at 3.43 and 2 at 3.58 Å), 8 Au (4 at 3.43 and 4 at 3.45 Å) and 2 Mg at 3.58 Å", "Mg": "4 Au at 2.69 Å, 4 Ga at 3.19 Å and 4 Sr at 3.58 Å [distorted cuboctahedron]", "Au1 and Au2": "4 Ga at 2.62 Å, 4 Au at 3.19 Å and 4 Sr at 3.43 Å [distorted cuboctahedron]", "Au3": "3 Ga (1 at 2.57 and 2 at 2.69 Å), 2 Mg at 2.69 Å and 4 Sr at 3.45 Å", "Ga1": "4 Au at 2.69 Å, 4 Mg at 3.19 Å and 4 Sr at 3.58 Å [distorted cuboctahedron]", "Ga2": "5 Au (1 at 2.57 and 4 at 2.62 Å) and 4 Sr at 3.43 Å"}, "lowest_mixture_of_other_formulas": [{"formula": "SrMgAu2Ga2", "space_group": "P-3m1", "share_of_atoms": 0.6, "formation_energy_eV_per_atom": -0.643, "structure_is_from": "Alexandria"}, {"formula": "SrAu2Ga2", "space_group": "P4/nmm", "share_of_atoms": 0.25, "formation_energy_eV_per_atom": -0.64, "structure_is_from": "the Materials Project"}, {"formula": "SrAu2", "space_group": "Imma", "share_of_atoms": 0.15, "formation_energy_eV_per_atom": -0.793, "structure_is_from": "the Materials Project"}], "energy_above_that_mixture_meV_per_atom": 14}, "structure": {"cell": {"a": 4.513, "c": 10.739}, "sites": [["Sr", "2g", 0, 0.5, 0.2592], ["Mg", "1a", 0, 0, 0], ["Au", "1c", 0.5, 0.5, 0.5], ["Au", "1d", 0, 0, 0.5], ["Au", "2g", 0, 0.5, 0.8634], ["Ga", "1b", 0.5, 0.5, 0], ["Ga", "2g", 0, 0.5, 0.6239]], "relaxed_in": "r²SCAN", "before_relaxation": {"source": "a calculated one from the Alexandria database", "space_group": "P-4m2", "cell": {"a": 4.516, "c": 11.072}, "sites": [["Sr", "2g", 0, 0.5, 0.2603], ["Mg", "1a", 0, 0, 0], ["Au", "1c", 0.5, 0.5, 0.5], ["Au", "1d", 0, 0, 0.5], ["Au", "2g", 0, 0.5, 0.861], ["Ga", "1b", 0.5, 0.5, 0], ["Ga", "2g", 0, 0.5, 0.6255]]}}, "notes_on_the_results": {"notes": ["No lower state came from starting with parallel spins."]}, "run_times": {"relaxation_and_ground_state": ["The learned potential PET-MAD, first guess at the structure, which DFT may not use (10 atoms): 10 s on 4 vCPUs (AMD EPYC).", "Our DFT code, r²SCAN single point, 5 runs (10 atoms): from 17 s (144 k-points, light settings) to 34 s (384 k-points) on 4 vCPUs (AMD EPYC), summing to 1.9 min.", "Our DFT code, r²SCAN relaxation, 2 runs (10 atoms): 14 s (192 k-points, 7 steps) and 22 s (384 k-points, 5 steps) on 16 vCPUs (AMD EPYC).", "Our DFT code, r²SCAN single point with band energies (10 atoms, 196 k-points, bands at 121 k-points): 18 s on 16 vCPUs (AMD EPYC).", "Our DFT code, r²SCAN single point with density of states (10 atoms, 147 k-points, 1,176-point k-mesh for the density of states): 16 s on 16 vCPUs (AMD EPYC).", "Our DFT code, r²SCAN+SOC single point with density of states (10 atoms, 147 k-points, 1,176-point k-mesh for the density of states): 48 s on 16 vCPUs (AMD EPYC).", "Together these used 40 vCPU-minutes."]}}